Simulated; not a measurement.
{"formula": "Sc3Ga2Al", "space_group": "Cmmm", "property": "Bader charges", "method": {"name": "r²SCAN, with Bader's analysis of the density", "program": "our DFT code", "known_error": "In our tests on over 100 crystals, our DFT code's and VASP's mean charges of an element differed by 0.01 e in the median, and by about 0.3 e at most, in perchlorates, where our DFT code's match a calculation with all the electrons."}, "notes": ["A Bader charge is not an oxidation state: in a salt it's usually smaller, and in an alloy it also counts how the atoms share the space.", "Our own script averages the atoms' charges, and gives any maximum of the density on a bond between two like atoms of a non-metal or metalloid to those atoms.", "Electrons between the atoms, as in an electride, count as an atom's unless the density has a maximum there."], "structure": {"cell": {"a": 4.736, "b": 14.218, "c": 3.353}, "sites": [["Sc", "2a", 0, 0, 0], ["Sc", "4i", 0, 0.3293, 0], ["Ga", "4j", 0, 0.1626, 0.5], ["Al", "2c", 0.5, 0, 0.5]], "relaxed_in": "r²SCAN", "starting_structure": "a calculated one from the Alexandria database"}, "values": {"mean_charges_e": {"Sc": 1.34, "Ga": -1.44, "Al": -1.13}, "mean_basin_volumes_Å3": {"Sc": 12.4, "Ga": 25.4, "Al": 24.9}}, "ground_state": {"method": "r²SCAN", "program": "our DFT code", "energy_above_hull_meV_per_atom": 57, "magnetic_order": "none"}, "run_times": {"this_property": ["Our DFT code, r²SCAN single point with Bader charges (6 atoms, 768 k-points): 13 s on 4 vCPUs (AMD EPYC)."]}}